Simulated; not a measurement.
{"formula": "PbGe3Se4", "space_group": "Pm", "property": "relaxed structure and formation energy", "method": {"name": "r²SCAN+rVV10", "program": "dft", "known_error": "On layered crystals in our tests, it missed measured formation enthalpies by 0.08 eV per atom and volumes by 1.9% on average. Its competing phases and elements may have used any of our builds. Put on one zero, their energies agreed within 0.13 meV per atom in nine of ten, but about one magnetic run in fifty ended in another state."}, "notes": ["A learned potential took the relaxation's first steps, and DFT finished it. No distortion of lower symmetry was looked for, except any that an order of spins or orbitals brings, so the crystal may be unstable against one.", "The values with spin–orbit coupling rest on a further run, with no atom moved. All the others leave it out. In our tests on four compounds of Pb, formation energies lay 0.12 eV per atom below measured enthalpies on average without the coupling, and 0.03 below with it.", "The hull is built from a list of measured and predicted phases of these elements, in the same method. Most of those were relaxed by a learned potential and then loosely by DFT, which in a few left the potential's cell as it was.", "Without spin–orbit coupling, which lowers free atoms of Tl, Pb, Bi and Po, the cohesive energy is too high.", "A label such as Ge1 counts that element's sites, in the structure's order.", "The formation energy is relative to fcc Pb, diamond Ge and trigonal Se.", "Our list of phases has no other structure of this formula, so none was compared.", "The relaxed crystal is itself among the listed phases, one from the Materials Project.", "Without spin–orbit coupling, the gap in r²SCAN+rVV10 of a compound of Pb, Bi or Po can be far wider than the real one, as it is in PbTe and Bi₂Te₃.", "With spin–orbit coupling a gap in r²SCAN+rVV10 is usually too narrow, so it needn't be nearer the real one than the gap without."], "structure": {"cell": {"a": 4.533, "b": 3.914, "c": 11.169, "beta": 90.09}, "sites": [["Pb", "1a", 0, 0, 0], ["Ge", "1a", 0.272, 0, 0.5054], ["Ge", "1b", 0.5339, 0.5, 0.269], ["Ge", "1b", 0.7801, 0.5, 0.7544], ["Se", "1a", 0.4147, 0, 0.7345], ["Se", "1a", 0.9054, 0, 0.2564], ["Se", "1b", 0.4469, 0.5, 0.0454], ["Se", "1b", 0.906, 0.5, 0.5361]], "relaxed_in": "r²SCAN+rVV10", "before_relaxation": {"source": "a calculated one from the Materials Project", "space_group": "Pm", "cell": {"a": 4.596, "b": 3.996, "c": 11.482, "beta": 90.05}, "sites": [["Pb", "1a", 0, 0, 0], ["Ge", "1a", 0.2815, 0, 0.5132], ["Ge", "1b", 0.5301, 0.5, 0.2625], ["Ge", "1b", 0.7822, 0.5, 0.7564], ["Se", "1a", 0.4188, 0, 0.7352], ["Se", "1a", 0.8989, 0, 0.2497], ["Se", "1b", 0.4396, 0.5, 0.042], ["Se", "1b", 0.9152, 0.5, 0.5409]]}}, "values": {"formation_energy_eV_per_atom": -0.305, "energy_above_hull_meV_per_atom": 45, "cohesive_energy_eV_per_atom": 3.57, "band_gap_eV": 0.94, "gap_is_direct": false, "least_direct_gap_eV": 1.13, "density_g_per_cm3": 6.21, "volume_Å3_per_atom": 24.77, "magnetic_order": "none", "formation_energy_with_spin_orbit_eV_per_atom": -0.281, "band_gap_with_spin_orbit_eV": 0.65, "least_direct_gap_with_spin_orbit_eV": 1.06, "dimensions_of_bonding": 2, "is_polar": true, "nearest_neighbours_Å": {"Ge–Se": 2.5, "Pb–Se": 2.86}, "neighbours": {"Pb": "6 Se at 2.86 to 3.51 Å and 2 Ge at 3.51 Å [1 more Se at 3.98 Å]", "Ge1": "4 Se (2 at 2.59, 1 at 2.64 and 1 at 3.24 Å) [GeSe₃ trigonal pyramid; 2 more Se at 3.49 Å]", "Ge2": "3 Se (1 at 2.53 and 2 at 2.59 Å) [GeSe₃ trigonal pyramid]", "Ge3": "3 Se (1 at 2.50 and 2 at 2.57 Å) and 2 Pb at 3.51 Å [GeSe₃, with angles of 94 and 99°]", "Se1": "3 Ge (2 at 2.57 and 1 at 2.64 Å) and 1 Pb at 3.51 Å", "Se2": "3 Ge (2 at 2.59 and 1 at 3.24 Å) and 1 Pb at 2.90 Å", "Se3": "1 Ge at 2.53 Å and 4 Pb (2 at 2.86 and 2 at 3.22 Å)", "Se4": "3 Ge (1 at 2.50 and 2 at 2.59 Å)"}, "shortest_distances_of_other_pairs_Å": {"Ge–Ge": 3.5, "Pb–Pb": 3.91}, "lowest_mixture_of_other_formulas": [{"formula": "Pb2Ge2Se5", "space_group": "P2_1/c", "share_of_atoms": 0.562, "formation_energy_eV_per_atom": -0.461, "structure_is_by_analogy": true}, {"formula": "GeSe", "space_group": "R-3m", "share_of_atoms": 0.375, "formation_energy_eV_per_atom": -0.242, "structure_is_from": "Alexandria"}, {"formula": "Ge", "share_of_atoms": 0.062}], "energy_above_that_mixture_meV_per_atom": 45}, "notes_on_the_results": {"notes": ["Through its 6 Se, Pb shares edges with 4 Pb and 2 Ge, and corners with 4 Pb (Pb–Se–Pb 160°) and 6 Ge. Through its 4 Se, Ge1 shares corners with 2 Pb and 8 Ge (Ge–Se–Ge 98 to 107°). Through its 3 Se, Ge2 shares edges with 2 Pb, and corners with 2 Pb and 4 Ge (Ge–Se–Ge 98 to 107°). Through its 3 Se, Ge3 shares corners with 2 Pb and 6 Ge (Ge–Se–Ge 99 to 106°).", "The strongest bonds, judged by their lengths, form layers, and the shortest contact between those is Ge–Se at 3.24 Å.", "The GeSe in the mixture lies 29 meV per atom below a measured form, which is in space group Pnma (COD 1528768).", "No moments survive from a start with parallel spins.", "The band gap is indirect, from a point near k = (0.43, 0, 0.25) to a point near k = (0.02, 0.4, −0.04). The least direct gap lies at a point near k = (0.4, 0, −0.25). Here k is in the reciprocal axes of the conventional cell."]}, "run_times": {"relaxation_and_ground_state": ["r²SCAN+rVV10 single point, 2 runs (8 atoms): 12 s (60 k-points) and 19 s (50 k-points, spin-polarised) on 4 vCPUs (Intel Xeon 6975P-C).", "r²SCAN+rVV10 relaxation, 2 runs (8 atoms): 37 s (100 k-points, 11 steps) and 97 s (192 k-points, 7 steps) on 4 vCPUs.", "r²SCAN+rVV10 single point with band energies, 3 runs (8 atoms, 120 k-points): from 17 s (bands at 8 k-points) to 42 s (bands at 191 k-points) on 4 vCPUs (Intel Xeon), summing to 85 s.", "r²SCAN+rVV10+SOC single point with band energies (8 atoms, 60 k-points, bands at 16 k-points): 59 s on 4 vCPUs (Intel Xeon 6975P-C).", "r²SCAN+rVV10+SOC single point with band energies (8 atoms, 60 k-points, with a search for the band edges over many further k-points): 25 s on 16 vCPUs (Intel Xeon).", "Together these used 27 vCPU-minutes."]}}